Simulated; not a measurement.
{"formula": "YCuSn", "space_group": "P6_3/mmc", "property": "electric field gradients and quadrupole couplings", "method": {"name": "r²SCAN", "program": "dft", "known_error": "In our tests on 74 crystals, 83 quadrupole couplings of various elements lay typically 10% from the measured ones, and within 25% four times in five, though small ones can be far off."}, "notes": ["The gradients are for atoms at rest. Vzz is the tensor's principal value of largest size. A coupling is the size of eQVzz/h, for the isotope's tabulated quadrupole moment Q (Stone, IAEA, INDC(NDS)-0833, 2021).", "Spin–orbit coupling is left out, which can move the gradients at and beside Sn. In our tests it moved some heavy elements' by next to nothing, and Bi's in Bi₂Se₃ by over half."], "caution": "Some of these results are doubtful; see the notes after them.", "structure": {"cell": {"a": 4.466, "c": 7.599}, "sites": [["Y", "2a", 0, 0, 0], ["Cu", "2c", "1/3", "2/3", 0.25], ["Sn", "2d", "1/3", "2/3", 0.75]], "relaxed_in": "r²SCAN", "starting_structure": "a calculated one from the Open Quantum Materials Database"}, "values": {"sites": {"Y": {"Vzz_1e21_V_per_m2": -1.43, "asymmetry": 0.0}, "Cu": {"Vzz_1e21_V_per_m2": 4.26, "asymmetry": 0.0, "Vzz_axis": "along c", "isotope": "63Cu", "quadrupole_coupling_size_MHz": 22.7, "highest_NQR_line_MHz": 11.3}, "Sn": {"Vzz_1e21_V_per_m2": 3.02, "asymmetry": 0.0}}}, "ground_state": {"method": "r²SCAN", "program": "dft", "energy_above_hull_meV_per_atom": 50, "magnetic_order": "none"}, "notes_on_the_results": {"notes": ["By Löwdin's projections, Cu's d orbitals hold 9.75 electrons, and dxy + dx²−y² − (dxz + dyz)/2 − dz² is −0.06, with z along the axis of Vzz. These counts move charge from anions to cations, so they compare only between sites with like neighbours, and to about 0.03 electron. A positive imbalance makes Vzz more positive, but uneven p orbitals, which aren't counted, often outweigh it.", "At Y and Sn, a coarser mesh of k-points may change the gradient by up to a quarter, or by 0.04 × 10²¹ V/m² where it is small.", "The remaining notes are on the crystal's structure and ground state.", "The crystal lies 50 meV per atom above another structure of this formula, one from our own calculations in space group F-43m."]}, "run_times": {"this_property": ["r²SCAN single point with electric field gradients, 2 runs (6 atoms): 19 s (1,764 k-points) and 30 s (3,564 k-points) on 4 vCPUs (Intel Xeon).", "r²SCAN single point (6 atoms, 847 k-points): 19 s on 4 vCPUs (Intel Xeon).", "Together these used 4.5 vCPU-minutes."]}}